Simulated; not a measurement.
{"formula": "MnRhS4", "space_group": "P2_1/c", "property": "Bader charges", "method": {"name": "r²SCAN, with Bader's analysis of the density", "program": "our DFT code", "known_error": "In our tests on over 100 crystals, our DFT code's and VASP's mean charges of an element differed by 0.01 e in the median, and by about 0.3 e at most, in perchlorates, where our DFT code's match a calculation with all the electrons."}, "notes": ["Sites are numbered by element in the order of the structure's list, and are given only where an element's atoms differ by 0.05 e or more.", "A Bader charge is not an oxidation state: in a salt it's usually smaller, and in an alloy it also counts how the atoms share the space.", "Our own script averages the atoms' charges, and gives any maximum of the density on a bond between two like atoms of a non-metal or metalloid to those atoms.", "Electrons between the atoms, as in an electride, count as an atom's unless the density has a maximum there."], "caution": "The crystal's structure or ground state is in some doubt; see the notes after the results.", "structure": {"cell": {"a": 5.543, "b": 5.543, "c": 5.549, "beta": 90.56}, "sites": [["Mn", "2a", 0, 0, 0], ["Rh", "2d", 0.5, 0, 0.5], ["S", "4e", 0.102, 0.1214, 0.6233], ["S", "4e", 0.3728, 0.6073, 0.6057]], "relaxed_in": "r²SCAN", "starting_structure": "a calculated one from the Alexandria database"}, "values": {"mean_charges_e": {"Mn": 0.91, "Rh": 0.54, "S": -0.36}, "charges_of_unlike_sites_e": {"S1": -0.41, "S2": -0.31}, "mean_basin_volumes_Å3": {"Mn": 9.2, "Rh": 13.8, "S": 15.6}}, "ground_state": {"method": "r²SCAN", "program": "our DFT code", "energy_above_hull_meV_per_atom": 102, "magnetic_order": "none"}, "notes_on_the_results": {"notes": ["The remaining notes are on the crystal's structure and ground state.", "The ground state's bands, in r²SCAN, touch or overlap only slightly, and that functional can close a real gap."]}, "run_times": {"this_property": ["Our DFT code, r²SCAN single point with Bader charges (12 atoms, 540 k-points): 24 s on 16 vCPUs (AMD EPYC)."]}}